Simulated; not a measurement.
{"formula": "Na3Mg2SbO6", "space_group": "C2/m", "property": "refractive index and optical absorption", "method": {"name": "r²SCAN by independent particles, moved to HSE06's gap, without excitons, local fields, phonons or spin–orbit coupling", "program": "dft", "known_error": "In our tests on 54 crystals with direct gaps over 1.2 eV, it missed the refractive index measured below the gap by 3% on average, while Abbe numbers were about a quarter too high, and absorption near the edge was often only half the measured."}, "notes": ["The remaining notes are on the crystal's structure and ground state.", "The gap in r²SCAN is typically 20 to 30% too narrow, by our tests."], "structure": {"cell": {"a": 5.326, "b": 9.219, "c": 5.652, "beta": 108.37}, "sites": [["Na", "2a", 0, 0, 0], ["Na", "4g", 0, 0.328, 0], ["Mg", "4h", 0, 0.1663, 0.5], ["Sb", "2d", 0, 0.5, 0.5], ["O", "4i", 0.2512, 0, 0.7028], ["O", "8j", 0.2265, 0.3413, 0.7038]], "relaxed_in": "r²SCAN", "starting_structure": "a calculated one, made by putting other elements into a structure from the Materials Project or the Crystallography Open Database and relaxing it with the learned potential PET-OMat"}, "values": {"refractive_index_at_long_wavelengths": 1.71, "electronic_permittivity": 2.92, "refractive_index_at_589_nm": 1.73, "refractive_index_at_589_nm_by_polarisation": {"perpendicular to the ab plane": 1.7, "along b": 1.74, "along a": 1.74}, "birefringence_at_long_wavelengths": 0.038, "birefringence_at_589_nm": 0.04, "abbe_number": 46, "onset_of_direct_absorption_at_1_per_μm_eV": 5.29, "onset_above_band_gap_eV": 0.15, "onset_of_direct_absorption_at_10_per_μm_eV": 5.65, "direct_absorption_at_589_nm_per_μm": 0, "efficiency_of_an_ideal_solar_cell_0.5_μm_thick_by_direct_absorption_percent": 0.0}, "ground_state": {"method": "r²SCAN", "program": "dft", "energy_above_hull_meV_per_atom": 0, "magnetic_order": "none"}, "notes_on_the_results": {"notes": ["Every transition is moved up by 0.99 eV, which makes the least direct gap 5.28 eV, as in HSE06. The band gap in HSE06 is 5.14 eV, and without phonons nothing is absorbed between the two.", "The transition across r²SCAN's least direct gap, at Γ, is allowed: its Kane energy 2|p|²/m is 5.66 eV, as a mean over polarisations. That is summed over the 2 transitions within about 0.03 eV of the lowest. Another strong transition lies only 0.04 eV higher, and isn't counted.", "The polarisations' onsets lie close together: their spread, from where one reaches 1 per μm to where all do, is 0.02 eV.", "Up to 12 eV, the mean ε₂, smoothed by 0.1 eV, has peaks of 1.5 at 6.8 eV and 5.0 at 10.4 eV.", "The onsets share the error of HSE06's gap. In our tests on crystals other than halides to which it gave 4 to 6 eV, HSE06 missed 14 measured band gaps by 0.4 eV on average, nearly always too narrow, and 28 edges of absorption by as much, either way."]}, "run_times": {"this_property": ["HSE06 single point with band energies (12 atoms, 36 k-points, bands at 4 k-points): 12 s on 16 vCPUs (Intel Xeon).", "r²SCAN single point with independent-particle optics (12 atoms, 135 k-points, 81 bands, k·p interpolation between the k-points): 95 s on 4 vCPUs (Intel Xeon).", "r²SCAN single point with independent-particle optics (12 atoms, 135 k-points, 1 k-point for the optics, 20 empty bands): 16 s on 4 vCPUs (Intel Xeon).", "Together these used 11 vCPU-minutes."]}}